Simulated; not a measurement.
{"formula": "LaEuPt2", "space_group": "Amm2", "property": "electric field gradients and quadrupole couplings", "method": {"name": "r²SCAN", "program": "dft", "known_error": "These runs use the DFT code's usual PAW data, as the ground state did."}, "notes": ["The gradients are for atoms at rest. Vzz is the tensor's principal value of largest size. A coupling is the size of eQVzz/h, for the isotope's tabulated quadrupole moment Q (Stone, IAEA, INDC(NDS)-0833, 2021). A site's number counts its element's sites in the structure's order.", "Spin–orbit coupling is left out, which can move the gradients at and beside Eu and Pt. In our tests it moved some heavy elements' by next to nothing, and Bi's in Bi₂Se₃ by over half.", "We haven't compared a gradient at Eu with measurement, so the known error doesn't cover it.", "The gradients are those of the magnetic state, whose order, uneven filling of the orbitals or slight distortion can give a site a gradient or an asymmetry that the structure's symmetry forbids. Where it makes a site's atoms differ, the largest is given. An NQR line leaves out the hyperfine field of that order, which would split it.", "The remaining notes are on the crystal's structure and ground state.", "r²SCAN puts Eu's filled 4f levels too high, which narrows the gap of a compound of divalent Eu or closes it, and its volume can be 5% too small. It also binds trivalent Eu too weakly, by about 0.6 eV for each Eu atom beyond its usual error, in our test against measurement.", "r²SCAN can choose the wrong magnetic order in a metal."], "caution": "Some of these results are doubtful; see the notes after them.", "structure": {"cell": {"a": 4.447, "b": 4.02, "c": 11.084}, "sites": [["La", "2a", 0, 0, 0], ["Eu", "2b", 0.5, 0, 0.2756], ["Pt", "2a", 0, 0, 0.7252], ["Pt", "2b", 0.5, 0, 0.552]], "relaxed_in": "r²SCAN", "starting_structure": "a calculated one from the Open Quantum Materials Database"}, "values": {"sites": {"La": {"Vzz_1e21_V_per_m2": 1.95, "asymmetry": 0.51, "isotope": "139La", "quadrupole_coupling_size_MHz": 9.73, "highest_NQR_line_MHz": 2.03}, "Eu": {"Vzz_1e21_V_per_m2": 1.12, "asymmetry": 0.64, "isotope": "151Eu", "quadrupole_coupling_size_MHz": 24.4, "highest_NQR_line_MHz": 6.86}, "Pt1": {"Vzz_1e21_V_per_m2": 11.6, "asymmetry": 0.96, "Vzz_axis": "along b"}, "Pt2": {"Vzz_1e21_V_per_m2": 16.9, "asymmetry": 0.56, "Vzz_axis": "along b"}}}, "ground_state": {"method": "r²SCAN", "program": "dft", "energy_above_hull_meV_per_atom": 0, "magnetic_order": "ferromagnetic"}, "notes_on_the_results": {"notes": ["By Löwdin's projections in the DFT code, Pt1's d orbitals hold 9.09 electrons, and dxy + dx²−y² − (dxz + dyz)/2 − dz² is −0.03, with z along the axis of Vzz; Pt2's d orbitals hold 9.05 electrons, and dxy + dx²−y² − (dxz + dyz)/2 − dz² is −0.01, with z along the axis of Vzz. These counts move charge from anions to cations, so they compare only between sites with like neighbours, and to about 0.03 electron. A positive imbalance makes Vzz more positive, but uneven p orbitals, which aren't counted, often outweigh it.", "The gradient at Pt1 and Pt2 is what is left of large parts that cancel.", "At La and Eu, a coarser mesh of k-points may change the gradient by up to a quarter, or by 0.04 × 10²¹ V/m² where it is small.", "We haven't compared a gradient at Pt1 and Pt2 with measurement, so the known error doesn't cover it.", "Where the asymmetry is near 1, Vzz's sign and axis say little.", "The remaining notes are on the crystal's structure and ground state.", "Spin–orbit coupling takes the ground state's density of states at the Fermi level from 0.72 to 0.87 per eV per atom. So large a change may come from a sharp peak, and is then unreliable."]}, "run_times": {"this_property": ["r²SCAN single point with electric field gradients (4 atoms, 10,200 k-points, spin-polarised): 3.5 min on 16 vCPUs (Intel Xeon).", "r²SCAN single point with electric field gradients on a coarser k-mesh as a check (4 atoms, 3,900 k-points, spin-polarised): 2.5 min on 16 vCPUs (Intel Xeon).", "r²SCAN single point (4 atoms, 2,304 k-points, spin-polarised): 1.8 min on 16 vCPUs (Intel Xeon).", "Together these used 2.1 vCPU-hours."]}}